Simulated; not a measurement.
{"property": "binding energies and charge levels of a defect pair", "host": "silicon", "formula": "Si", "space_group": "Fd-3m", "defect": "Sn on a site of Si next to an interstitial Cl", "symbol": "Sn_Si–Cl_i", "method": "The defects' values and the gaps are calculated by DFT, and not measured. The main ones are the hybrid HSE06's, with r²SCAN's beside them where those were obtained. The program is the DFT code, a plane-wave PAW code, at 420 eV, with one mean-value k-point in each supercell. In every functional the cell is held at r²SCAN's lattice, and the host's sites and the distances between them are r²SCAN's. At each charge r²SCAN relaxed many starts in the small cell (sites, bonds made or broken, spins and random moves), and the best of those in the main cell. HSE06 then relaxed the best few at the charges that might be stable, with further starts where a carrier might settle on one atom. In the main cell the lowest states' energies add r²SCAN's change from that k-point to a 2×2×2 mesh. Charged cells have Kumagai and Oba's correction (Phys. Rev. B 89, 195205), by our own code, with the static permittivity. Band edges are the perfect crystal's in the same functional, a hybrid's from a coarse mesh plus r²SCAN's change to a fine one, and they aren't shifted to the measured gap. As a check of the size, r²SCAN's lowest structures were relaxed again in the large cell. There is no spin–orbit coupling, dispersion term or vibrational energy. Each run's spin is collinear and fixed. Open shells with no net spin were tried only on dangling bonds in a covalent crystal, or where some moments had turned over by themselves. Holes on separate anions were mostly tried only with parallel spins, so their net spin is undecided.", "known_error": "Against 60 measured levels of pairs, most of them in Si and none a deep one in an oxide, this method's HSE06 missed by 0.09 eV on average and by at most 0.42, so close levels or spins may be in the wrong order, and 14 of the 60 came out metastable or at or beyond a band's edge. Against 18 measured binding energies HSE06 missed by 0.21 eV on average and by at most 0.74, nearly always binding too strongly. Other functionals' values weren't checked against measurements. Levels in wide-gap oxides and nitrides are probably less sure, since they move with the share of exact exchange. The large cell moved about 95% of r²SCAN's levels and bindings by 0.09 eV or less, though it tends to move a layered host's further. Searching 61 defects again, with three times the random moves, found a lower state in HSE06 for 5 of them, by 0.2 to 0.5 eV, and at 7 of 183 stable charges.", "definitions": "The two parts are nearest neighbours of their kinds of site, and an interstitial lies beside its partner or on an atom beside it. A binding energy is the separate parts' energy less the pair's, so it's positive where they attract. At a fixed charge the parts share it in the cheapest way that their counted states allow, which may leave a hole (h⁺) or an electron (e⁻) to the crystal. At a given Fermi level each has its own stable charge, and electrons come and go at that level. A neutral defect is the lowest of its neutral state and its charged ones with their carriers given to the crystal, at the band's edge or self-trapped. Each charge has the lowest sites, shape and spin that were found for it, so a level may join states on unlike sites. Levels are thermodynamic. Stable charges, structures and unlabelled values are HSE06's. A level at or just beyond an edge is of a localised state, and may lie inside the real gap, above all where HSE06's is too narrow. Another functional's values are for the same charges, from its own valence band, and may lie outside its own gap. They're left out where no such state was obtained in it, or its lowest isn't counted. A state isn't counted if a carrier has over 30% of its weight spread on the far half of the atoms, so shallow, hydrogen-like levels are missing, and such a donor or acceptor shows as charged across the gap. Nor is one in which the host breaks down at an extreme charge, by joining its anions with more holes than the parts bring or by further atoms leaving their sites, though most that have a milder charge's shape do count, as do most pairs with v_O at +2. Such states weren't searched in full. A state's energy is its cell's less the perfect cell's, with its electrons exchanged at the valence band's top and no reservoir for its atoms. Its nearest atoms are in Å from its middle. An atom's moment is the spin in its share of the cell, which can be a neighbour's dangling bond's. A small v is a vacancy.", "notes_with_values_in_HSE06_unless_they_name_another_method": ["Some of these results are doubtful; see the notes after them."], "band_gap_eV": {"HSE06": 1.14, "r2SCAN": 0.77}, "binding_energies": {"at_fixed_charge": [{"reaction": "Sn_Si(0) + Cl_i(+1) → Sn_Si–Cl_i(+1)", "binding_eV": {"HSE06": -0.12, "r2SCAN": -0.11, "r2SCAN_in_the_large_cell": -0.1}}, {"reaction": "Sn_Si(0) + Cl_i(0) → Sn_Si–Cl_i(0)", "binding_eV": {"HSE06": -0.12}}], "by_fermi_level_in_HSE06": [{"fermi_level": "the valence band's top", "reaction": "Sn_Si(0) + Cl_i(+1) → Sn_Si–Cl_i(+1)", "binding_eV": {"HSE06": -0.12}}, {"fermi_level": "mid-gap", "reaction": "Sn_Si(0) + Cl_i(+1) → Sn_Si–Cl_i(+1)", "binding_eV": {"HSE06": -0.12}}, {"fermi_level": "the conduction band's bottom", "reaction": "Sn_Si(0) + Cl_i(0) → Sn_Si–Cl_i(0)", "binding_eV": {"HSE06": -0.12}}], "between_neutral_defects_in_HSE06": {"binding_eV": {"HSE06": -0.12}, "with_their_carriers_in_the_crystal": []}}, "stable_charges_in_HSE06": [1, 0], "charge_transition_levels": [{"transition": "(+1/0)", "above_valence_band_eV": {"HSE06": 1.07}, "below_conduction_band_in_HSE06_eV": 0.07}], "levels_at_or_just_beyond_an_edge_in_HSE06": [{"transition": "(0/-1)", "above_valence_band_eV": {"HSE06": 1.23}, "below_conduction_band_in_HSE06_eV": -0.08}], "parts_alone": {"Sn_Si": {"stable_charges_in_HSE06": [0], "charge_transition_levels": []}, "Cl_i": {"stable_charges_in_HSE06": [1, 0], "charge_transition_levels": [{"transition": "(+1/0)", "above_valence_band_eV": {"HSE06": 1.07}, "below_conduction_band_in_HSE06_eV": 0.07}]}}, "states": [{"method": "HSE06, with r²SCAN's change to the finer mesh in its energy", "charge": 1, "stable_for_fermi_levels_eV": [0.0, 1.07], "net_spin_μB": 0, "structure": "One Cl lies between the sites, with 2 Si at 2.14 to 2.15 Å. One Sn lies on a 4-fold site of Si, with 4 Si at 2.50 to 2.54 Å. Those two atoms are 3.34 Å apart. Of the host's other atoms, these have drawn apart: Si–Si from 2.36 to 3.94 Å.", "energy_eV": {"HSE06": -6469.925}, "of_which_Kumagai_Oba_correction_eV": 0.199, "nearest_atoms": ["Cl -1.42 -0.36 0.81", "Sn 1.42 0.36 -0.81", "Si -1.91 0.84 2.51", "Si 0.27 -1.60 0.32", "Si 2.81 -1.14 -2.25", "Si 2.71 1.82 0.80", "Si -0.24 1.79 -2.09", "Si -1.45 -2.63 -0.89", "Si -3.06 1.96 0.76", "Si -4.20 0.39 -0.64", "Si -2.82 -1.01 -2.02", "Si -2.97 -0.96 3.57"], "next_state_found": {"method": "HSE06", "higher_by_eV": {"HSE06": 0.1}, "net_spin_μB": 0, "structure": "One Sn lies 0.99 Å from a 4-fold site of Si, with 1 Cl at 2.43 Å and 4 Si at 2.48 to 3.18 Å. One Cl lies between the sites, with 1 Si at 2.12 Å and 1 Sn at 2.43 Å. Those two atoms are 2.43 Å apart."}}, {"method": "HSE06, with r²SCAN's change to the finer mesh in its energy", "charge": 0, "stable_for_fermi_levels_eV": [1.07, 1.14], "net_spin_μB": 1, "structure": "One Sn lies on a 4-fold site of Si, with 4 Si at 2.51 to 2.54 Å. One Cl lies between the sites, with 2 Si at 2.16 to 2.20 Å. Those two atoms are 3.38 Å apart. Of the host's other atoms, these have drawn apart: Si–Si from 2.36 to 4.03 Å. Its largest moments, in μB, are 0.13 on Si.", "energy_eV": {"HSE06": -6468.854}, "of_which_Kumagai_Oba_correction_eV": 0, "nearest_atoms": ["Sn -0.82 0.38 1.42", "Cl 0.82 -0.38 -1.42", "Si 0.29 -1.58 0.28", "Si 2.53 0.91 -1.96", "Si -2.27 -1.13 2.82", "Si 0.77 1.83 2.73", "Si -2.12 1.81 -0.22", "Si -0.93 -2.61 -1.44", "Si 0.70 1.96 -3.03", "Si 3.54 -0.96 -2.95", "Si -0.69 0.40 -4.17", "Si -2.06 -1.00 -2.80"], "next_state_found": {"method": "HSE06, with r²SCAN's change to the finer mesh in its energy", "higher_by_eV": {"HSE06": 0.03}, "net_spin_μB": 1, "structure": "One Sn lies 0.37 Å from a 4-fold site of Si, with 4 Si at 2.48 to 2.58 Å and 1 Cl at 2.96 Å. One Cl lies between the sites, with 2 Si at 2.17 Å. Those two atoms are 2.96 Å apart. Of the host's other atoms, these have drawn apart: Si–Si from 2.36 to 4.02 Å. No atom near it has a moment of 0.1 μB."}}, {"method": "HSE06, with r²SCAN's change to the finer mesh in its energy", "charge": -1, "stable_for_fermi_levels_eV": null, "net_spin_μB": 0, "structure": "One Sn lies between the sites, with 6 Si at 2.52 to 3.13 Å and 1 Cl at 2.58 Å. One Cl lies between the sites, with 1 Si at 2.11 Å and 1 Sn at 2.58 Å. A 4-fold site of Si is empty, 1.32 Å from the Sn and 1.40 Å from the Cl. Those two atoms are 2.58 Å apart.", "energy_eV": {"HSE06": -6467.628}, "of_which_Kumagai_Oba_correction_eV": -0.013}], "search": {"charges_tried": [-3, -2, -1, 0, 1, 2, 3], "r2SCAN_relaxations_in_the_small_cell": 413, "r2SCAN_relaxations_in_the_main_cell": 22, "HSE06_relaxations": 11}, "host_crystal": {"lattice": "relaxed in r²SCAN", "primitive_cell_Å": ["0.0000 2.7221 -2.7221", "-2.7221 -2.7221 0.0000", "0.0000 2.7221 2.7221"], "atoms_Å": ["Si -2.0415 0.6805 -2.0416", "Si -0.6805 2.0416 2.0416"], "static_permittivity_in_r2SCAN_xx_yy_zz": [11.7, 11.7, 11.7], "supercells": {"small": {"atoms": 64, "nearest_image_Å": 10.9}, "main": {"atoms": 216, "nearest_image_Å": 16.3, "matrix": [[-3, -6, -3], [-3, 0, 3], [-3, 0, -3]], "k_point": [0.23, -0.23, -0.25]}, "large": {"atoms": 512, "nearest_image_Å": 21.8}}}, "notes_on_the_results": {"notes_with_values_in_HSE06_unless_they_name_another_method": ["Sn_Si–Cl_i(+1) was, in r²SCAN, 0.12 eV lower with its parts further apart, which isn't counted."]}, "run_times": ["search of many r²SCAN relaxations, four at a time, in the small cell, 10 runs (64 to 65 atoms): 564 to 1,140 s each on 16 vCPUs (AMD EPYC).", "r²SCAN relaxation, in the main cell, 23 runs: 70 to 344 s each on 8 vCPUs (AMD EPYC).", "HSE06 band edges, in the primitive cell (2 atoms): 7 s on 32 vCPUs (AMD EPYC).", "r²SCAN band edges, in the primitive cell, 2 runs (2 atoms): 6 to 14 s each on 32 vCPUs (AMD EPYC).", "HSE06 relaxation, in the main cell, 12 runs: 7 to 28 s each on one H100.", "r²SCAN single point, in the main cell on 2×2×2 k-points, 21 runs: 87 to 354 s each on 16 vCPUs (AMD EPYC).", "r²SCAN single point, in the main cell, 9 runs: 58 to 151 s each on 8 vCPUs (AMD EPYC, Intel Xeon).", "r²SCAN relaxation, in the large cell: 113 s on 32 vCPUs (AMD EPYC).", "r²SCAN relaxation, in the large cell, 3 runs: 10 to 20 s each on one H100."]}